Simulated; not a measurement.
{"material": "amorphous Ga₀.₆Al₀.₄O₁.₅ on monolayer MoS₂", "family": "amorphous insulators on monolayer channels", "design": {"channel": "MoS2", "host": "Ga", "guest": "Al", "share": 0.4, "nitrogen": 0}, "what": "one cell of amorphous Ga₀.₆Al₀.₄O₁.₅", "formula": "Al20Ga30O75", "method": "Quenched from the melt with the learned potential PET-MAD, which also gave the vibrations, and relaxed with its cell in r²SCAN (our DFT code). The gap with vibrations is from one snapshot, so its difference from the gap at rest is noisy. A gap is at Γ. It passes over one filled level for every 20 anions, and up to as many empty ones that are spread over fewer than ten atoms. The optical permittivity is from r²SCAN in VASP.", "check_against_measurements": {"summary": "This method failed its check, against 20 barriers for holes by photoemission on MoS₂ and WS₂ of one or more layers. A change of insulator was 1.31 eV off (root mean square), where 0.5 was allowed and predicting no change gives 1.28. The values were 1.0 eV off, and the worst, one each of TiO₂ and ZnO, 2.5 eV. Three changes of channel on silica were 0.95 eV off, against 0.57. Six conduction edges by internal photoemission were from 0.4 eV too low to 1.4 eV too high. These figures are from before hydrogen was tethered to the anions in the melt. The channel's gap, which the barrier for electrons subtracts, is unchecked, as are the density, the permittivity and the bonds.", "properties": {}}, "caveats": ["By our own rule, a cell is partly crystallised if its cations' strongest Bragg peak is over half a perfect crystal's. Glassy ones have 0.15 to 0.4 of it, and some lie between.", "The hybrid's gaps of these glasses can miss those of real films by about 2 eV either way. Silica's is 9.9 eV against a measured 8.9 (Afanas'ev and Stesmans, 2000)."], "quench_ps": 14.7, "partly_crystallised": false, "density_g_cm3": 4.282, "optical_permittivity_zz": 3.125, "gap_ev": {"r2scan": 3.093, "hse06": 4.254, "dielectric_dependent_pbe0": 5.708, "dielectric_dependent_pbe0_with_vibrations": 5.411}, "cations": {"Al": {"anions_around": 4.55, "median_bond_angstrom": 1.805}, "Ga": {"anions_around": 4.3, "median_bond_angstrom": 1.876}}, "largest_force_left_ev_angstrom": 0.045, "structure_from_learned_potential": {"lattice_angstrom": [[11.381, 0.0, 0.0], [0.0, 11.381, 0.0], [0.0, 0.0, 11.381]], "sites_fractional": [["O", 0.8979, 0.5694, 0.025], ["O", 0.5636, 0.4298, 0.8142], ["O", 0.0964, 0.403, 0.9792], ["O", 0.7159, 0.138, 0.8694], ["Al", 0.4248, 0.5841, 0.992], ["O", 0.678, 0.5267, 0.1492], ["Al", 0.484, 0.3315, 0.9048], ["O", 0.7384, 0.6426, 0.4069], ["Al", 0.7801, 0.2245, 0.9828], ["O", 0.7103, 0.7846, 0.0573], ["O", 0.9235, 0.8236, 0.4266], ["O", 0.3155, 0.044, 0.1107], ["Ga", 0.3409, 0.8903, 0.7559], ["O", 0.4821, 0.8086, 0.723], ["Al", 0.4384, 0.6316, 0.3822], ["O", 0.9217, 0.1699, 0.9443], ["Al", 0.5924, 0.7006, 0.7923], ["Al", 0.3123, 0.1987, 0.7929], ["Al", 0.2317, 0.9906, 0.2316], ["Al", 0.1103, 0.204, 0.6652], ["Ga", 0.2262, 0.6916, 0.1883], ["Ga", 0.972, 0.0112, 0.9473], ["Ga", 0.0444, 0.7405, 0.5148], ["Ga", 0.2196, 0.9678, 0.4977], ["O", 0.1009, 0.7006, 0.9213], ["Al", 0.4126, 0.3362, 0.1249], ["Ga", 0.2463, 0.9998, 0.9667], ["O", 0.0294, 0.2602, 0.1404], ["Al", 0.5084, 0.3532, 0.407], ["O", 0.9045, 0.5121, 0.2825], ["O", 0.7324, 0.1487, 0.554], ["Ga", 0.0701, 0.2358, 0.9726], ["O", 0.5358, 0.99, 0.9541], ["O", 0.9, 0.9933, 0.2099], ["Ga", 0.1217, 0.4019, 0.1569], ["O", 0.8384, 0.9837, 0.6938], ["Ga", 0.9802, 0.5696, 0.8788], ["Al", 0.5139, 0.4871, 0.6799], ["O", 0.4946, 0.8912, 0.1451], ["O", 0.4082, 0.7009, 0.516], ["O", 0.5336, 0.707, 0.2888], ["O", 0.8735, 0.3948, 0.5007], ["Ga", 0.8017, 0.7656, 0.9136], ["Ga", 0.8049, 0.1568, 0.7143], ["O", 0.718, 0.8645, 0.2797], ["O", 0.6688, 0.8401, 0.5539], ["O", 0.299, 0.8559, 0.9187], ["O", 0.9554, 0.6013, 0.5507], ["O", 0.0807, 0.341, 0.5819], ["O", 0.6891, 0.8242, 0.8094], ["O", 0.8822, 0.4677, 0.7727], ["Al", 0.82, 0.8708, 0.1477], ["Ga", 0.0155, 0.3309, 0.4308], ["O", 0.1185, 0.0569, 0.5899], ["O", 0.3396, 0.3933, 0.4306], ["O", 0.9637, 0.1561, 0.6926], ["O", 0.6691, 0.3103, 0.3686], ["O", 0.7458, 0.2003, 0.1283], ["O", 0.9353, 0.7712, 0.1959], ["Ga", 0.4895, 0.84, 0.558], ["O", 0.0971, 0.0412, 0.2873], ["Ga", 0.3424, 0.3546, 0.5831], ["Ga", 0.8632, 0.5453, 0.4303], ["Ga", 0.7902, 0.2569, 0.4549], ["O", 0.5959, 0.0339, 0.6947], ["Ga", 0.9897, 0.4689, 0.6501], ["O", 0.5993, 0.6075, 0.6723], ["O", 0.1012, 0.5141, 0.7664], ["Al", 0.7289, 0.4317, 0.8025], ["O", 0.4905, 0.1918, 0.4786], ["O", 0.4802, 0.2225, 0.0311], ["O", 0.3164, 0.048, 0.8263], ["O", 0.5091, 0.915, 0.4088], ["O", 0.3243, 0.6766, 0.0654], ["O", 0.049, 0.9451, 0.8211], ["O", 0.1097, 0.0676, 0.0162], ["Ga", 0.4611, 0.0681, 0.3857], ["O", 0.9269, 0.2096, 0.3725], ["Al", 0.2525, 0.7082, 0.9173], ["Ga", 0.2111, 0.443, 0.8675], ["Ga", 0.9553, 0.6143, 0.1722], ["Ga", 0.2221, 0.5029, 0.396], ["O", 0.7115, 0.5972, 0.8859], ["O", 0.7507, 0.3752, 0.9523], ["O", 0.4713, 0.4439, 0.0271], ["Al", 0.748, 0.5197, 0.0182], ["Ga", 0.2902, 0.6466, 0.6228], ["O", 0.2686, 0.3523, 0.1437], ["Al", 0.9957, 0.9899, 0.6741], ["O", 0.3055, 0.028, 0.3648], ["O", 0.1128, 0.5746, 0.1668], ["Al", 0.0554, 0.7874, 0.7933], ["O", 0.3465, 0.9334, 0.5945], ["O", 0.3054, 0.6102, 0.3072], ["O", 0.1413, 0.8433, 0.4256], ["Al", 0.5745, 0.0848, 0.8387], ["Ga", 0.478, 0.059, 0.0958], ["O", 0.4913, 0.318, 0.2521], ["Al", 0.7024, 0.9176, 0.6835], ["O", 0.5456, 0.0913, 0.2439], ["O", 0.872, 0.9002, 0.9944], ["Ga", 0.5874, 0.2089, 0.622], ["O", 0.7189, 0.3019, 0.707], ["O", 0.1781, 0.8453, 0.1985], ["Ga", 0.5615, 0.8336, 0.0104], ["O", 0.175, 0.6056, 0.516], ["Ga", 0.7649, 0.8052, 0.4262], ["O", 0.149, 0.2205, 0.8212], ["O", 0.0335, 0.8331, 0.6446], ["O", 0.5105, 0.7005, 0.9311], ["Ga", 0.6313, 0.2347, 0.2276], ["O", 0.917, 0.7123, 0.8143], ["O", 0.5175, 0.365, 0.5817], ["Ga", 0.9749, 0.1353, 0.2303], ["Al", 0.5646, 0.857, 0.2759], ["O", 0.2762, 0.2266, 0.6432], ["O", 0.5334, 0.5093, 0.3865], ["O", 0.2365, 0.7486, 0.7388], ["Ga", 0.6446, 0.5815, 0.288], ["O", 0.3321, 0.336, 0.8644], ["O", 0.1147, 0.4033, 0.3326], ["O", 0.315, 0.5687, 0.8814], ["O", 0.4868, 0.2066, 0.7907], ["O", 0.3569, 0.5005, 0.6611], ["Ga", 0.021, 0.8853, 0.2959]]}, "structure_after_r2scan": {"lattice_angstrom": [[11.567, 0.262, 0.527], [0.262, 11.124, -0.02], [0.527, -0.02, 11.578]], "sites_fractional": [["O", 0.914, 0.5595, 0.0153], ["O", 0.5179, 0.4512, 0.8514], ["O", 0.1026, 0.394, 0.0155], ["O", 0.7115, 0.1552, 0.8492], ["Al", 0.4354, 0.5667, 0.9603], ["O", 0.6928, 0.5111, 0.1512], ["Al", 0.4551, 0.3259, 0.9228], ["O", 0.764, 0.6328, 0.3841], ["Al", 0.7729, 0.2366, 0.9626], ["O", 0.7027, 0.7923, 0.0474], ["O", 0.9286, 0.8253, 0.4017], ["O", 0.3022, 0.0278, 0.1176], ["Ga", 0.3429, 0.8944, 0.7546], ["O", 0.4812, 0.7946, 0.7059], ["Al", 0.4374, 0.6151, 0.3864], ["O", 0.9173, 0.1802, 0.9543], ["Al", 0.5909, 0.7088, 0.7736], ["Al", 0.2962, 0.2069, 0.8001], ["Al", 0.2263, 0.9705, 0.2463], ["Al", 0.1005, 0.2107, 0.6817], ["Ga", 0.2454, 0.6713, 0.2008], ["Ga", 0.9693, 0.0191, 0.9468], ["Ga", 0.0385, 0.7677, 0.5049], ["Ga", 0.2239, 0.9615, 0.5143], ["O", 0.1129, 0.7633, 0.9382], ["Al", 0.3973, 0.3324, 0.148], ["Ga", 0.2451, 0.9957, 0.9734], ["O", 0.0209, 0.2531, 0.1576], ["Al", 0.5091, 0.3375, 0.4204], ["O", 0.9373, 0.502, 0.2465], ["O", 0.7252, 0.1746, 0.5656], ["Ga", 0.0606, 0.2366, 0.9868], ["O", 0.538, 0.989, 0.9529], ["O", 0.8912, 0.9968, 0.1989], ["Ga", 0.0893, 0.4017, 0.1858], ["O", 0.8365, 0.9843, 0.6588], ["Ga", 0.9579, 0.5766, 0.8594], ["Al", 0.5541, 0.4468, 0.696], ["O", 0.4861, 0.879, 0.1474], ["O", 0.4041, 0.7008, 0.5121], ["O", 0.5384, 0.689, 0.2906], ["O", 0.8637, 0.3999, 0.4771], ["Ga", 0.7958, 0.7853, 0.8995], ["Ga", 0.7904, 0.208, 0.7055], ["O", 0.7139, 0.8589, 0.2677], ["O", 0.6693, 0.8409, 0.537], ["O", 0.3276, 0.8563, 0.919], ["O", 0.9942, 0.6061, 0.5093], ["O", 0.0708, 0.3381, 0.5909], ["O", 0.6913, 0.8248, 0.7863], ["O", 0.9027, 0.5029, 0.7302], ["Al", 0.809, 0.8786, 0.1315], ["Ga", 0.0071, 0.3084, 0.4566], ["O", 0.1169, 0.0677, 0.5961], ["O", 0.3513, 0.3741, 0.4498], ["O", 0.9462, 0.1713, 0.6988], ["O", 0.665, 0.2892, 0.3547], ["O", 0.7106, 0.2017, 0.0957], ["O", 0.9275, 0.7737, 0.1672], ["Ga", 0.488, 0.8371, 0.5455], ["O", 0.084, 0.0217, 0.2873], ["Ga", 0.3146, 0.3988, 0.6054], ["Ga", 0.9015, 0.5416, 0.4007], ["Ga", 0.7805, 0.2658, 0.4447], ["O", 0.5876, 0.032, 0.6922], ["Ga", 0.0475, 0.5024, 0.636], ["O", 0.6423, 0.5769, 0.701], ["O", 0.1019, 0.5184, 0.7955], ["Al", 0.7541, 0.4863, 0.7824], ["O", 0.4923, 0.1688, 0.4667], ["O", 0.4492, 0.2159, 0.046], ["O", 0.3051, 0.0509, 0.8277], ["O", 0.504, 0.9036, 0.3973], ["O", 0.3434, 0.6778, 0.0703], ["O", 0.0404, 0.9659, 0.8095], ["O", 0.1007, 0.0609, 0.0188], ["Ga", 0.4464, 0.057, 0.3737], ["O", 0.9246, 0.1903, 0.391], ["Al", 0.2547, 0.7239, 0.9543], ["Ga", 0.2002, 0.4584, 0.9001], ["Ga", 0.9785, 0.6205, 0.1394], ["Ga", 0.252, 0.4298, 0.3499], ["O", 0.7481, 0.6107, 0.8915], ["O", 0.77, 0.3906, 0.9269], ["O", 0.4365, 0.4401, 0.0484], ["Al", 0.7653, 0.5192, 0.0178], ["Ga", 0.3071, 0.6464, 0.6408], ["O", 0.255, 0.3557, 0.2051], ["Al", 0.9831, 0.0013, 0.6718], ["O", 0.2935, 0.0253, 0.3672], ["O", 0.1306, 0.5758, 0.1588], ["Al", 0.0748, 0.8062, 0.7939], ["O", 0.3574, 0.9473, 0.5961], ["O", 0.3088, 0.5846, 0.3198], ["O", 0.1749, 0.8277, 0.4462], ["Al", 0.5753, 0.0892, 0.8383], ["Ga", 0.4635, 0.0516, 0.096], ["O", 0.4814, 0.3173, 0.2632], ["Al", 0.7076, 0.9209, 0.6613], ["O", 0.5331, 0.0827, 0.2328], ["O", 0.8522, 0.9219, 0.9832], ["Ga", 0.5629, 0.1746, 0.6032], ["O", 0.7077, 0.359, 0.7113], ["O", 0.174, 0.8246, 0.2121], ["Ga", 0.5513, 0.8244, 0.0066], ["O", 0.2058, 0.535, 0.5852], ["Ga", 0.7693, 0.8004, 0.4049], ["O", 0.1325, 0.2226, 0.8304], ["O", 0.0303, 0.8402, 0.644], ["O", 0.5223, 0.6936, 0.9171], ["Ga", 0.6169, 0.2261, 0.2194], ["O", 0.9368, 0.7351, 0.824], ["O", 0.5277, 0.339, 0.5851], ["Ga", 0.9702, 0.1275, 0.2415], ["Al", 0.5637, 0.84, 0.265], ["O", 0.271, 0.2524, 0.6586], ["O", 0.5428, 0.4962, 0.3986], ["O", 0.233, 0.772, 0.7275], ["Ga", 0.6556, 0.5633, 0.2939], ["O", 0.3081, 0.3331, 0.8897], ["O", 0.0973, 0.4004, 0.3597], ["O", 0.3015, 0.5828, 0.8896], ["O", 0.476, 0.2081, 0.8082], ["O", 0.4046, 0.5124, 0.6692], ["Ga", 0.0067, 0.8787, 0.2589]]}, "run_times": ["r²SCAN and HSE06 on the channel in our DFT code, 2 runs (3 to 12 atoms): 8 to 30 s each on 16 vCPUs (AMD EPYC, Intel Xeon).", "melt, quench and vibrations of the glass with PET-MAD, 6 runs (125 atoms): 1,431 to 3,516 s each on 4 vCPUs (AMD EPYC, Intel Xeon).", "r²SCAN relaxation of the glass in our DFT code, 6 runs (125 atoms): 185 to 654 s each on 16 vCPUs (AMD EPYC, Intel Xeon).", "levels of the glass in our DFT code, once with HSE06 and twice with dielectric-dependent PBE0, 6 runs (125 atoms): 289 to 630 s each on 16 vCPUs (AMD EPYC, Intel Xeon).", "melt and quench of the film with PET-MAD, 16 runs (147 atoms): 2,215 to 3,009 s each on 4 vCPUs (AMD EPYC).", "relaxation of the sheet on the film with PET-MAD and D3, 16 runs (183 atoms): 546 to 911 s each on 4 vCPUs (AMD EPYC).", "r²SCAN+rVV10 relaxation of the stack in our DFT code, 16 runs (183 atoms): 69 to 355 s each on 16 vCPUs (AMD EPYC, Intel Xeon)."]}